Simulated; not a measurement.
{"formula": "Y6Fe2Sb", "space_group": "Immm", "property": "Bader charges", "method": {"name": "r²SCAN, with Bader's analysis of the density", "program": "our DFT code", "known_error": "In our tests on over 100 crystals, our DFT code's and VASP's mean charges of an element differed by 0.01 e in the median, and by about 0.3 e at most, in perchlorates, where our DFT code's match a calculation with all the electrons."}, "notes": ["Sites are numbered by element in the order of the structure's list, and are given only where an element's atoms differ by 0.05 e or more.", "A Bader charge is not an oxidation state: in a salt it's usually smaller, and in an alloy it also counts how the atoms share the space.", "Our own script averages the atoms' charges, and gives any maximum of the density on a bond between two like atoms of a non-metal or metalloid to those atoms.", "Electrons between the atoms, as in an electride, count as an atom's unless the density has a maximum there.", "The values leave out spin–orbit coupling.", "The remaining notes are on the crystal's structure and ground state.", "r²SCAN puts the magnetic metals Cr, Fe and Co too low in energy beside many of their compounds, so one that has been made can seem unstable, most of all where that element is among its competing phases.", "r²SCAN can give a metal moments that are too large, or that the real one lacks, and can choose the wrong order."], "structure": {"cell": {"a": 9.74, "b": 9.651, "c": 10.147}, "sites": [["Y", "8l", 0, 0.1998, 0.1848], ["Y", "8m", 0.2875, 0, 0.2304], ["Y", "8n", 0.3156, 0.2832, 0], ["Fe", "4e", 0.1149, 0, 0], ["Fe", "4i", 0, 0, 0.3919], ["Sb", "2b", 0, 0.5, 0.5], ["Sb", "2d", 0.5, 0, 0.5]], "relaxed_in": "r²SCAN", "starting_structure": "a calculated one from the Alexandria database"}, "values": {"mean_charges_e": {"Y": 1.05, "Fe": -2.04, "Sb": -2.22}, "charges_of_unlike_sites_e": {"Y1": 1.16, "Y2": 0.8, "Y3": 1.19, "Fe1": -1.93, "Fe2": -2.14, "Sb1": -2.28, "Sb2": -2.17}, "mean_basin_volumes_Å3": {"Y": 22.3, "Fe": 29.2, "Sb": 46.0}}, "ground_state": {"method": "r²SCAN", "program": "our DFT code", "energy_above_hull_meV_per_atom": 100, "magnetic_order": "ferromagnetic"}, "run_times": {"this_property": ["Our DFT code, r²SCAN single point with Bader charges (18 atoms, 192 k-points, spin-polarised): 45 s on 16 vCPUs (AMD EPYC)."]}}